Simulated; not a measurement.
{"material": "amorphous SiO₂/largely crystalline HfO₂ with an oxide layer of 75% Sr and 25% Te", "family": "dipole layers between amorphous silica and largely crystalline hafnia", "design": {"dopant": "Te", "codopant": "Sr", "share": 75}, "added_cations_1e14_per_cm2": {"Sr": 5.44, "Te": 1.81}, "method": "Learned potentials made this structure. NEP89 quenched the two films, and PET-MAD relaxed them, and then, with every mass set to 25 u, melted the middle of the stack at 5000 K, held it at 3200 K for 4.5 ps, cooled it to 1400 K in 9 ps and then to 100 K, and relaxed it. r²SCAN at 500 eV (PAW, Γ point, dipole correction) then relaxed it for up to 12 steps, towards 0.12 eV/Å. Atoms tagged 0 stayed where the potentials put them, and those tagged 2 moved as one body. The undoped stacks' and crystalline oxides' values were calculated beforehand in the DFT code, with the same PAW files. A threshold shift is the vacuum step of a blank, which is the same stack with a layer of HfO₂, less this stack's.", "check_against_measurements": "This method missed its check: for six elements, differences between mean shifts were 0.32 V off, where 0.25 was allowed and predicting no change gives 0.44. That supports a large change's direction, and not its size. The other quantities are unchecked. Measured with Sr alone, in other stacks: the most negative of five caps of unknown dose (Kirsch et al., Applied Physics Letters, 2008), whose shifts were 0.25 to 0.6 V in size (Sivasubramani et al., VLSI Symposium 2007). No measured shift was compared for Te.", "limits": "There is no silicon channel, gate metal or fixed charge, and the layer was put at the interface by hand. The potentials have no explicit long-range electrostatics. PET-MAD's energies favour large dipoles more than r²SCAN's do, so it probably exaggerates differences between layers. The slab's free faces can set its gap. The melt's height is fixed by an assumed volume for each oxide, which the added thickness mostly repeats.", "note": "This is one small glass. Its step scatters from glass to glass by 0.6 to 1.2 V, depending on the layer, so only the mean of many is a prediction. A state's shares are as the DFT code divides it among the atoms, and another division would give other shares.", "zero_of_the_shifts": "The blank only adds HfO₂ to HfO₂, which should shift nothing, yet its vacuum step lies 0.26 ± 0.05 V from that of the stack with no layer, for an unknown cause. So the zero of these shifts is unsure by about that much, and those from the blank were mostly more negative than the measured ones.", "threshold_shift_of_all_cells_V": {"mean": -1.175, "standard_error": 0.09, "cells": 128, "mean_from_the_stack_with_no_layer": -0.911}, "r2SCAN": {"vacuum_step_hafnia_less_silica_eV": 0.253, "slab_gap_eV": 3.248, "highest_filled_state_shares": {"Si": 0.0, "O": 0.94, "Hf": 0.05, "Sr": 0.01, "Te": 0.01}, "lowest_empty_state_shares": {"Si": 0.02, "O": 0.46, "Hf": 0.01, "Sr": 0.01, "Te": 0.5}, "threshold_shift_V": -1.494, "largest_force_left_eV_per_angstrom": 0.096, "dopants": {"Sr": {"effective_coordination_number": 5.63, "oxygen_bond_angstrom": 2.524, "share_of_its_oxygens_on_Si": 0.38, "share_of_its_oxygens_on_Hf": 0.62}, "Te": {"effective_coordination_number": 3.4, "oxygen_bond_angstrom": 1.941, "share_of_its_oxygens_on_Si": 0.38, "share_of_its_oxygens_on_Hf": 0.5}}, "Si_O_Si_bridges": 44, "oxygens_on_one_Si": 8, "O_O_bonds": 0}, "structure_from_the_learned_potentials": {"cell_angstrom": [10.5, 10.5, 29.0], "elements": "Si Si O O O O Si Si O Si Si Si O O Si O O O O O Si Si Si O Si Si O O Si Si O Si O O O O O Si Si O O O O O O O O O O O Si O Si O O O Si O O O Si O O O O O O O O Si Si O O O O O Hf Hf Hf O O O Hf O O O O O Hf O Hf O Hf O O O O Hf O O Hf O Hf Hf Hf O O Hf Hf O Hf O O O O O Hf O O O O O Hf Hf Hf O Hf O Hf O O O O O O Hf O O O O O Hf O Hf Sr Sr Sr Sr O O O O Te Sr O Te O Sr O O O O", "tags": "111011101000100000101010100111110001000011100110010010100101111001100101112111111212122221212121122212221112112222121112212121122211112222221121111111111111111111", "positions_angstrom": [[3.702, 1.27, 12.404], [8.026, 1.14, 9.036], [2.113, 5.786, 9.405], [2.651, 1.291, 7.039], [10.301, 8.152, 14.018], [7.725, 9.374, 11.962], [1.152, 8.49, 10.793], [8.625, 1.405, 5.929], [5.269, 9.148, 10.615], [2.862, 2.906, 6.969], [1.826, 6.92, 8.322], [10.411, 3.842, 5.88], [4.303, 0.128, 13.338], [6.499, 3.457, 7.203], [7.624, 4.631, 7.247], [4.256, 3.054, 6.048], [7.015, 5.874, 6.423], [8.949, 10.359, 5.507], [9.499, 5.667, 13.125], [7.37, 8.236, 5.381], [9.121, 10.312, 11.666], [3.783, 0.12, 7.076], [2.165, 4.137, 9.59], [3.461, 9.398, 6.045], [6.614, 8.478, 11.186], [7.291, 8.768, 8.587], [8.755, 1.414, 7.573], [7.812, 2.044, 16.195], [9.02, 4.062, 12.792], [7.35, 3.972, 10.075], [9.285, 0.585, 13.04], [5.982, 5.549, 12.135], [2.096, 7.242, 5.176], [6.136, 8.044, 7.697], [7.091, 1.838, 5.443], [2.359, 3.968, 13.614], [9.135, 4.276, 6.792], [0.604, 6.722, 5.663], [6.324, 7.329, 6.234], [3.176, 3.6, 8.428], [2.102, 1.575, 12.696], [10.432, 9.473, 11.196], [7.182, 2.456, 9.554], [7.843, 4.937, 8.81], [9.776, 2.42, 5.298], [7.496, 7.905, 9.924], [1.1, 8.108, 9.176], [1.421, 3.504, 6.463], [3.222, 7.095, 7.499], [8.397, 3.079, 13.887], [3.409, 7.758, 6.021], [8.639, 8.682, 7.628], [3.533, 4.035, 12.48], [4.869, 7.239, 5.512], [2.635, 9.167, 10.901], [10.0, 7.893, 5.398], [8.78, 8.806, 5.98], [3.924, 0.909, 10.823], [7.026, 10.352, 8.835], [2.957, 3.965, 11.002], [1.226, 2.752, 13.451], [4.483, 5.321, 12.736], [0.668, 3.692, 9.556], [5.224, 0.85, 6.852], [3.758, 9.966, 8.537], [0.058, 3.436, 12.561], [8.541, 4.071, 11.181], [0.204, 5.249, 5.043], [0.657, 6.54, 7.281], [3.887, 9.921, 10.171], [5.748, 2.313, 6.331], [8.9, 0.742, 10.333], [1.158, 4.376, 18.25], [3.825, 2.649, 19.576], [7.911, 2.441, 23.952], [3.314, 0.913, 15.851], [7.375, 2.434, 18.143], [5.083, 4.142, 19.776], [5.0, 7.54, 19.805], [3.768, 5.676, 19.575], [0.671, 0.438, 18.122], [2.661, 5.945, 23.945], [10.113, 7.622, 19.914], [10.352, 2.444, 23.895], [5.932, 0.97, 18.072], [7.913, 5.939, 23.947], [2.654, 9.444, 23.949], [10.306, 7.696, 21.938], [9.057, 7.692, 23.524], [6.359, 2.499, 20.283], [6.47, 9.44, 22.424], [0.576, 2.402, 20.248], [9.058, 0.69, 23.527], [1.099, 6.015, 20.301], [7.584, 4.187, 22.135], [3.207, 5.85, 16.693], [9.022, 9.198, 19.648], [3.804, 0.692, 23.525], [5.057, 0.691, 21.94], [7.586, 0.688, 22.138], [4.698, 7.085, 16.47], [5.057, 7.69, 21.938], [3.805, 7.693, 23.522], [3.807, 4.193, 23.526], [10.143, 0.539, 19.81], [5.823, 9.413, 20.195], [8.516, 7.721, 16.584], [1.221, 5.945, 22.418], [9.26, 1.371, 14.907], [6.225, 5.971, 20.291], [6.471, 5.939, 22.423], [7.585, 7.692, 22.136], [5.057, 4.191, 21.942], [10.308, 0.692, 21.939], [0.274, 6.278, 15.617], [10.354, 5.944, 23.892], [2.182, 6.066, 18.395], [0.596, 2.222, 14.844], [3.36, 0.181, 18.864], [2.335, 7.696, 22.13], [2.336, 0.695, 22.133], [3.363, 7.91, 18.588], [6.47, 2.438, 22.425], [10.304, 4.273, 19.726], [1.218, 9.445, 22.419], [8.481, 1.1, 19.05], [4.957, 0.883, 19.755], [10.349, 9.445, 23.894], [1.221, 2.444, 22.421], [2.66, 2.444, 23.95], [4.473, 2.707, 12.737], [0.652, 7.628, 18.117], [4.431, 8.715, 15.349], [6.002, 3.996, 17.963], [5.096, 9.44, 23.892], [9.058, 4.189, 23.522], [5.102, 2.44, 23.898], [5.103, 5.944, 23.898], [7.906, 9.441, 23.957], [2.336, 4.194, 22.135], [9.073, 6.004, 19.77], [10.328, 8.311, 16.151], [10.307, 4.19, 21.936], [1.999, 9.431, 18.382], [6.175, 3.592, 14.985], [7.662, 5.838, 17.876], [2.275, 2.25, 17.697], [7.747, 7.244, 14.28], [6.07, 6.038, 15.606], [6.214, 7.186, 12.079], [7.093, 5.024, 13.135], [8.863, 3.751, 18.485], [3.007, 9.92, 14.829], [7.455, 9.603, 17.876], [5.909, 7.57, 18.004], [0.696, 6.484, 13.768], [9.467, 10.135, 15.821], [10.054, 5.7, 10.002], [1.84, 9.052, 16.343], [1.082, 9.358, 20.276], [0.898, 7.124, 11.593], [6.066, 4.749, 10.704]]}, "structure_after_r2SCAN": {"cell_angstrom": [10.5, 10.5, 29.0], "elements": "Si Si O O O O Si Si O Si Si Si O O Si O O O O O Si Si Si O Si Si O O Si Si O Si O O O O O Si Si O O O O O O O O O O O Si O Si O O O Si O O O Si O O O O O O O O Si Si O O O O O Hf Hf Hf O O O Hf O O O O O Hf O Hf O Hf O O O O Hf O O Hf O Hf Hf Hf O O Hf Hf O Hf O O O O O Hf O O O O O Hf Hf Hf O Hf O Hf O O O O O O Hf O O O O O Hf O Hf Sr Sr Sr Sr O O O O Te Sr O Te O Sr O O O O", "tags": "111011101000100000101010100111110001000011100110010010100101111001100101112111111212122221212121122212221112112222121112212121122211112222221121111111111111111111", "positions_angstrom": [[3.933, 1.236, 12.38], [8.022, 1.144, 9.033], [2.126, 5.795, 9.403], [2.651, 1.291, 7.039], [10.428, 7.988, 13.928], [7.742, 9.398, 11.891], [1.184, 8.517, 10.746], [8.625, 1.405, 5.929], [5.281, 9.068, 10.556], [2.862, 2.906, 6.969], [1.826, 6.92, 8.322], [10.411, 3.842, 5.88], [4.625, 0.116, 13.271], [6.499, 3.457, 7.203], [7.624, 4.631, 7.247], [4.256, 3.054, 6.048], [7.015, 5.874, 6.423], [8.949, 10.359, 5.507], [9.71, 5.471, 12.987], [7.37, 8.236, 5.381], [9.14, 10.306, 11.613], [3.783, 0.12, 7.076], [2.144, 4.145, 9.575], [3.461, 9.398, 6.045], [6.636, 8.457, 11.174], [7.291, 8.768, 8.587], [8.755, 1.414, 7.573], [7.987, 1.899, 16.121], [9.3, 3.856, 12.692], [7.386, 3.957, 10.094], [9.341, 0.536, 12.996], [5.982, 5.546, 12.156], [2.096, 7.242, 5.176], [6.136, 8.044, 7.697], [7.091, 1.838, 5.443], [2.455, 3.854, 13.603], [9.135, 4.276, 6.792], [0.604, 6.722, 5.663], [6.324, 7.329, 6.234], [3.176, 3.6, 8.428], [2.329, 1.425, 12.721], [10.441, 9.472, 11.122], [7.174, 2.456, 9.539], [7.843, 4.937, 8.81], [9.776, 2.42, 5.298], [7.524, 7.884, 9.906], [1.139, 8.151, 9.125], [1.421, 3.504, 6.463], [3.222, 7.095, 7.499], [8.579, 3.033, 13.836], [3.409, 7.758, 6.021], [8.639, 8.682, 7.628], [3.58, 4.008, 12.429], [4.869, 7.239, 5.512], [2.657, 9.201, 10.891], [10.0, 7.893, 5.398], [8.78, 8.806, 5.98], [4.072, 0.894, 10.784], [7.026, 10.352, 8.835], [2.909, 3.918, 10.988], [1.407, 2.574, 13.433], [4.424, 5.375, 12.625], [0.632, 3.75, 9.489], [5.224, 0.85, 6.852], [3.758, 9.966, 8.537], [0.26, 3.157, 12.433], [8.617, 3.993, 11.162], [0.204, 5.249, 5.043], [0.657, 6.54, 7.281], [3.93, 9.909, 10.16], [5.748, 2.313, 6.331], [8.93, 0.768, 10.302], [1.415, 4.135, 18.116], [4.094, 2.4, 19.488], [8.188, 2.183, 23.847], [3.567, 0.742, 15.767], [7.616, 2.208, 18.106], [5.33, 3.907, 19.686], [5.275, 7.285, 19.72], [4.032, 5.446, 19.453], [0.931, 0.128, 17.995], [2.938, 5.687, 23.84], [10.416, 7.369, 19.81], [10.629, 2.185, 23.79], [6.202, 0.716, 17.994], [8.19, 5.681, 23.842], [2.931, 9.186, 23.844], [10.583, 7.438, 21.833], [9.334, 7.434, 23.42], [6.638, 2.257, 20.169], [6.747, 9.182, 22.319], [0.86, 2.143, 20.109], [9.335, 0.432, 23.422], [1.392, 5.766, 20.179], [7.86, 3.929, 22.03], [3.499, 5.622, 16.573], [9.32, 8.948, 19.571], [4.081, 0.434, 23.42], [5.333, 0.432, 21.835], [7.863, 0.43, 22.034], [4.916, 6.965, 16.464], [5.334, 7.432, 21.833], [4.081, 7.435, 23.417], [4.084, 3.934, 23.421], [10.425, 0.277, 19.704], [6.094, 9.168, 20.107], [8.82, 7.52, 16.52], [1.498, 5.687, 22.314], [9.41, 1.241, 14.877], [6.492, 5.718, 20.18], [6.748, 5.681, 22.318], [7.862, 7.434, 22.032], [5.333, 3.933, 21.837], [10.585, 0.434, 21.834], [0.58, 6.136, 15.475], [10.63, 5.686, 23.787], [2.444, 5.812, 18.251], [0.748, 2.081, 14.814], [3.631, -0.073, 18.77], [2.611, 7.438, 22.025], [2.613, 0.437, 22.028], [3.692, 7.657, 18.38], [6.747, 2.18, 22.32], [10.587, 4.025, 19.622], [1.495, 9.187, 22.314], [8.794, 0.855, 18.901], [5.221, 0.63, 19.668], [10.626, 9.187, 23.789], [1.498, 2.186, 22.316], [2.936, 2.186, 23.845], [4.602, 2.735, 12.639], [0.951, 7.393, 17.982], [4.778, 8.594, 15.276], [6.251, 3.772, 17.871], [5.372, 9.182, 23.787], [9.335, 3.931, 23.417], [5.378, 2.182, 23.793], [5.38, 5.686, 23.793], [8.183, 9.183, 23.852], [2.612, 3.936, 22.03], [9.368, 5.763, 19.674], [10.583, 8.174, 16.05], [10.584, 3.932, 21.831], [2.29, 9.174, 18.278], [6.354, 3.51, 15.017], [7.919, 5.62, 17.808], [2.508, 1.99, 17.653], [7.889, 7.098, 14.262], [6.322, 5.918, 15.657], [6.272, 7.18, 12.083], [7.03, 5.016, 13.189], [9.124, 3.515, 18.409], [3.332, 9.752, 14.743], [7.72, 9.364, 17.838], [6.218, 7.373, 17.958], [0.884, 6.374, 13.635], [9.694, 9.985, 15.721], [10.019, 5.757, 9.998], [2.152, 8.847, 16.194], [1.392, 9.089, 20.164], [0.925, 7.132, 11.5], [6.122, 4.75, 10.718]]}, "run_times": ["melt and quench of 2 cells with the learned potential PET-MAD, 64 runs (162 atoms): 2,706 to 5,179 s each on 4 vCPUs (AMD EPYC, Intel Xeon).", "r²SCAN relaxation, 128 runs (162 atoms): 121 to 1,333 s each on 16 vCPUs (AMD EPYC, Intel Xeon).", "HSE06 single point, 4 runs (162 atoms): 609 to 1,243 s each on 16 vCPUs (AMD EPYC, Intel Xeon)."]}